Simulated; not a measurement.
{"material": "CuZn on AlGaN₂(0001)", "family": "contacts to nitride semiconductors", "design": {"semiconductor": "AlGaN2", "face": "(0001)", "contact": "CuZn"}, "name": "CuZn on AlGaN₂(0001)", "semiconductor": "AlGaN2", "semiconductor_face": "(0001)", "contact": "CuZn", "contact_structure": "relaxed from COD 9008814", "contact_space_group": "Pm-3m", "spin": "none, so any magnetic order is left out", "terminating_element": null, "segregated_element": null, "method": "Periodic cells of alternating semiconductor and contact, each with two interfaces and its own orientation of the contact, which takes the strain. The learned potential PET-MAD chose each cell's endings and arrangement. Our DFT code then relaxed all but the semiconductor's middle in r²SCAN (PAW, 480 eV). A barrier joins r²SCAN's Fermi level to the bulk's HSE06 band edges through the electrostatic potential in that middle, with spin–orbit coupling in the valence edge. It is the named face's, and the interface energy is the mean of that face's and the opposite one's. The interface energy is against the bulk semiconductor and the strained contact, whose strain energy is the learned potential's, at the chemical potentials given, which are in the middle of any range that is left free, and against the pure element for any added atoms. That with no reservoir has each cell at the potentials that favour it least, of those that the two crystals allow with the difference between the two mixed elements held as given. A relaxation has settled once its forces are under 0.12 eV/Å and the next step promises under 0.03 eV, or once they are under 0.35 eV/Å and two steps have gained under 0.03 eV.", "check_against_measurements": {"summary": "This method failed its comparison with measurements on such contacts. Against published electron barriers of 13 contacts on GaN and AlN, it was 1.16 eV off (root mean square), though studies of n-type and p-type layers differ by more than that among themselves. Within one study, the difference between two contacts was 1.00 eV off, which is worse than the 0.42 eV of predicting none. AlGaN₂, BN, most compounds and interface energies are unchecked. That comparison came before the search was made to favour stoichiometric faces, and a rerun of most of its cases was still worse than predicting none. The calculated gaps of GaN and AlN are 3.15 and 5.61 eV, against a measured 3.43 (Liu et al., MRS Proceedings) and 6.02 (Physical Review B 82, 075208, 2010). So these values are this method's, and aren't known to be a real contact's.", "properties": {}}, "notes": ["across this face the ordered alloy is a stack of pure planes, and each face is tried with only three of its four endings, so which parent compound's layer the contact meets, and a surplus of up to a plane, needn't be a preference", "on this polar face the barrier is rough, as the potential's slope in the semiconductor's middle is followed in a straight line to the face", "every interface is clean and at 0 K; the search lets the outer 3 to 4 Å of each crystal mix, which for a reactive metal can take up most or all of the contact, as that may be only 11 Å thick", "the search is short and can miss the lowest arrangement, and the barriers have no image lowering or band bending", "the k-mesh is shifted to leave out the zone's centre, so states at a band's very edge aren't sampled; a negative barrier means that the Fermi level lies in the band, and its size is rough", "VASP supplied the band edges' small steps from the k-mesh to the true extrema, and the spin–orbit shift", "the two mixed elements' chemical potentials differ as the energies of formation of AlN and GaN do, or as nearly as the contact allows", "in choosing the cells, any more or less N than a stoichiometric face has was priced at whichever end of the semiconductor's range of chemical potentials favours it least", "AlGaN₂ is an ordered crystal, which stands for the alloy with equal parts", "the search could add or remove outer atoms, so the element that meets the contact needn't be the one that usually ends this face"], "electron_barrier_eV": 1.71, "hole_barrier_eV": 2.47, "hse06_band_gap_eV": 4.18, "interface_energy_J_per_m2": 1.6, "interface_energy_with_no_reservoir_J_per_m2": 1.66, "values_are": "means over the cells", "cells_without_a_result": 0, "barrier_standard_error_eV": 0.14, "barrier_standard_error_is": "from the 0.27 eV by which such a contact's cells usually scatter", "chemical_potentials_against_the_elements_eV": {"Al": -2.6, "Ga": -0.65, "N": -0.65, "Cu": -0.11, "Zn": -0.11}, "cells": [{"contact_face": "(100)", "contact_strains_percent": [-5.7, -6.7], "area_angstrom2": 60.0, "formula": "Al28Cu33Ga35N63Zn39", "electron_barrier_eV": 1.82, "hole_barrier_eV": 2.37, "interface_energy_J_per_m2": 1.37, "rough_electron_barrier_at_the_opposite_face_eV": 2.4, "k_mesh": [6, 2, 1], "largest_force_eV_per_angstrom": 0.092, "relaxation_settled": true, "thickest_mixed_layer_angstrom": 0.0, "contact_atoms": 72, "contact_atoms_over_3.6_angstrom_from_the_semiconductors": 56, "structure_from_the_learned_potential": {"lattice_angstrom": [[0.0, 5.448, 0.0], [-11.009, -2.724, 0.0], [0.563, -1.217, 38.954]], "species": ["Zn", "Zn", "Zn", "Zn", "Zn", "Zn", "Zn", "Zn", "Cu", "Cu", "Cu", "Cu", "Cu", "Cu", "Cu", "Cu", "Zn", "Zn", "Zn", "Zn", "Zn", "Zn", "Zn", "N", "N", "N", "N", "N", "N", "N", "Ga", "Ga", "Ga", "Ga", "Ga", "Ga", "Ga", "N", "N", "N", "N", "N", "N", "N", "Al", "Al", "Al", "Al", "Al", "Al", "Al", "N", "N", "N", "N", "N", "N", "N", "Ga", "Ga", "Ga", "Ga", "Ga", "Ga", "Ga", "N", "N", "N", "N", "N", "N", "N", "Al", "Al", "Al", "Al", "Al", "Al", "Al", "N", "N", "N", "N", "N", "N", "N", "Ga", "Ga", "Ga", "Ga", "Ga", "Ga", "Ga", "N", "N", "N", "N", "N", "N", "N", "Al", "Al", "Al", "Al", "Al", "Al", "Al", "N", "N", "N", "N", "N", "N", "N", "Ga", "Ga", "Ga", "Ga", "Ga", "Ga", "Ga", "N", "N", "N", "N", "N", "N", "N", "Al", "Al", "Al", "Al", "Al", "Al", "Al", "N", "N", "N", "N", "N", "N", "N", "Ga", "Ga", "Ga", "Ga", "Ga", "Ga", "Ga", "Cu", "Zn", "Zn", "Zn", "Zn", "Zn", "Zn", "Zn", "Zn", "Cu", "Cu", "Cu", "Cu", "Cu", "Cu", "Cu", "Cu", "Zn", "Zn", "Zn", "Zn", "Zn", "Zn", "Zn", "Zn", "Cu", "Cu", "Cu", "Cu", "Cu", "Cu", "Cu", "Cu", "Zn", "Zn", "Zn", "Zn", "Zn", "Zn", "Zn", "Zn", "Cu", "Cu", "Cu", "Cu", "Cu", "Cu", "Cu", "Cu"], "cartesian_positions_angstrom": [[-9.776, 0.011, -15.889], [-4.339, 2.736, -15.913], [-1.568, 2.733, -15.894], [-7.033, 0.012, -15.889], [-7.079, 2.736, -15.886], [-9.784, 2.733, -15.808], [-4.329, 0.009, -15.837], [-1.568, 0.009, -15.802], [-0.156, 1.439, -14.223], [-0.158, 4.025, -14.223], [-2.975, 1.441, -14.221], [-2.974, 4.024, -14.22], [-8.395, -1.3, -14.185], [-5.713, 1.418, -14.189], [-8.393, 1.324, -14.18], [-5.716, -1.394, -14.182], [-1.563, 2.729, -12.491], [-9.712, 0.008, -12.478], [-4.425, 2.733, -12.47], [-6.731, 0.024, -12.437], [-7.415, 2.748, -12.431], [-3.25, 0.011, -12.342], [-10.927, 2.733, -12.341], [-9.453, -0.004, -10.528], [-4.702, 2.719, -10.524], [-7.832, 2.722, -10.519], [-6.321, -0.003, -10.521], [-1.573, 2.723, -10.518], [-3.159, 0.001, -10.445], [-10.998, -2.723, -10.444], [-9.404, 1.807, -9.868], [-4.751, -0.917, -9.865], [-6.267, 1.806, -9.854], [-7.886, -0.916, -9.856], [-1.574, 4.528, -9.844], [-3.136, 1.827, -9.835], [-0.007, 1.828, -9.836], [-9.427, 1.813, -7.904], [-4.729, -0.91, -7.902], [-6.282, 1.813, -7.898], [-7.871, -0.912, -7.899], [-1.572, 4.535, -7.889], [-0.001, 1.821, -7.885], [-3.143, 1.818, -7.884], [-11.004, 2.722, -7.324], [-3.149, -0.003, -7.323], [-7.859, 2.72, -7.321], [-6.296, -0.002, -7.32], [-4.717, 2.726, -7.314], [-9.436, 0.002, -7.314], [-1.573, 2.724, -7.304], [-9.436, 0.001, -5.424], [-6.293, -0.0, -5.428], [-7.863, 2.724, -5.428], [-3.149, -0.001, -5.429], [-4.72, 2.724, -5.424], [0.002, -0.002, -5.43], [-1.573, 2.724, -5.417], [-11.008, -0.91, -4.758], [-7.864, -0.908, -4.758], [-9.436, 1.817, -4.758], [-4.72, -0.908, -4.758], [-6.292, 1.816, -4.758], [-1.573, 4.542, -4.759], [-3.147, 1.815, -4.758], [-11.009, -0.908, -2.798], [-7.864, -0.908, -2.798], [-9.436, 1.816, -2.798], [-4.718, -0.908, -2.798], [-6.291, 1.816, -2.798], [-1.573, 4.54, -2.798], [-3.145, 1.816, -2.798], [-9.436, 0.0, -2.226], [-6.291, 0.0, -2.226], [-7.864, 2.724, -2.226], [-3.145, 0.0, -2.226], [-4.718, 2.724, -2.226], [0.0, 0.0, -2.226], [-1.573, 2.724, -2.226], [-9.436, 0.0, -0.334], [-6.291, 0.0, -0.334], [-7.864, 2.724, -0.334], [-3.145, 0.0, -0.334], [-4.718, 2.724, -0.334], [0.0, 0.0, -0.334], [-1.573, 2.724, -0.334], [-11.009, -0.908, 0.334], [-7.864, -0.908, 0.334], [-9.436, 1.816, 0.334], [-4.718, -0.908, 0.334], [-6.291, 1.816, 0.334], [-1.573, 4.54, 0.334], [-3.145, 1.816, 0.334], [-11.009, -0.908, 2.3], [-7.864, -0.908, 2.3], [-9.436, 1.816, 2.3], [-4.718, -0.908, 2.3], [-6.291, 1.816, 2.3], [-1.573, 4.54, 2.3], [-3.145, 1.816, 2.3], [-9.436, 0.0, 2.872], [-6.291, 0.0, 2.872], [-7.864, 2.724, 2.872], [-3.145, 0.0, 2.872], [-4.718, 2.724, 2.872], [0.0, 0.0, 2.872], [-1.573, 2.724, 2.872], [-9.439, 0.0, 4.772], [-6.29, 0.0, 4.772], [-7.864, 2.726, 4.774], [-3.145, 0.001, 4.77], [-4.716, 2.725, 4.77], [-0.004, 0.001, 4.77], [-1.575, 2.725, 4.77], [-11.014, -0.907, 5.426], [-7.864, -0.904, 5.425], [-9.441, 1.818, 5.422], [-4.714, -0.907, 5.426], [-6.287, 1.818, 5.423], [-1.576, 4.54, 5.43], [-3.144, 1.816, 5.43], [-4.714, -0.908, 7.396], [-0.004, 1.816, 7.396], [-3.144, 1.813, 7.4], [-1.574, 4.538, 7.4], [-6.287, 1.818, 7.397], [-9.441, 1.818, 7.396], [-7.863, -0.902, 7.408], [-7.864, 2.721, 7.935], [-9.45, 0.002, 7.95], [-6.277, 0.002, 7.951], [-4.709, 2.727, 7.962], [-0.009, 0.004, 7.962], [-1.576, 2.724, 7.971], [-3.143, -0.001, 7.971], [-7.866, 2.719, 9.841], [-4.706, 2.725, 9.862], [-0.017, 0.002, 9.861], [-9.461, -0.001, 9.865], [-6.268, -0.002, 9.866], [-1.578, 2.722, 9.873], [-3.144, -0.002, 9.873], [-7.865, -0.868, 10.45], [-6.247, 1.807, 10.52], [-9.485, 1.808, 10.52], [-3.136, 1.807, 10.574], [-1.586, 4.532, 10.574], [-0.021, 1.8, 10.595], [-4.7, -0.926, 10.597], [-7.867, 2.81, 12.105], [-3.685, 4.215, 13.033], [-1.056, 1.49, 13.031], [-9.509, -1.176, 13.062], [-1.098, 4.254, 13.087], [-3.638, 1.531, 13.091], [-6.244, -1.17, 13.073], [-9.498, 1.45, 13.151], [-6.243, 1.453, 13.16], [-7.878, 2.888, 14.663], [-7.877, 0.144, 14.687], [-10.73, 0.151, 14.84], [-5.013, 0.15, 14.85], [-2.36, 2.882, 14.854], [-2.376, 0.154, 14.855], [-5.009, 2.876, 14.875], [-10.733, -2.576, 14.866], [-6.532, 1.521, 16.398], [-9.221, 1.521, 16.398], [-6.527, -1.213, 16.405], [-9.226, -1.214, 16.399], [-1.003, 1.52, 16.537], [-1.011, 4.24, 16.54], [-3.728, 4.244, 16.552], [-3.72, 1.516, 16.544], [-5.174, 0.16, 18.107], [-7.883, 0.153, 18.104], [-10.573, 0.152, 18.11], [-2.356, 2.875, 18.186], [-5.169, 2.874, 18.11], [-7.883, 2.88, 18.118], [-10.578, -2.568, 18.112], [-2.352, 0.16, 18.186], [-3.765, 4.242, 19.768], [-6.513, -1.205, 19.772], [-9.252, -1.206, 19.798], [-0.957, 1.518, 19.81], [-3.762, 1.516, 19.782], [-6.514, 1.516, 19.774], [-9.25, 1.516, 19.788], [-0.957, 4.24, 19.792], [-5.128, 0.15, 21.417], [-7.873, 0.16, 21.428], [-10.614, 0.174, 21.476], [-2.371, 2.897, 21.432], [-5.129, 2.884, 21.414], [-7.873, 2.874, 21.429], [-10.614, -2.589, 21.475], [-2.371, 0.135, 21.433]]}, "structure_relaxed_in_r2scan": {"lattice_angstrom": [[0.0, 5.448, 0.0], [-11.009, -2.724, 0.0], [0.56, -1.214, 38.957]], "species": ["Zn", "Zn", "Zn", "Zn", "Zn", "Zn", "Zn", "Zn", "Cu", "Cu", "Cu", "Cu", "Cu", "Cu", "Cu", "Cu", "Zn", "Zn", "Zn", "Zn", "Zn", "Zn", "Zn", "N", "N", "N", "N", "N", "N", "N", "Ga", "Ga", "Ga", "Ga", "Ga", "Ga", "Ga", "N", "N", "N", "N", "N", "N", "N", "Al", "Al", "Al", "Al", "Al", "Al", "Al", "N", "N", "N", "N", "N", "N", "N", "Ga", "Ga", "Ga", "Ga", "Ga", "Ga", "Ga", "N", "N", "N", "N", "N", "N", "N", "Al", "Al", "Al", "Al", "Al", "Al", "Al", "N", "N", "N", "N", "N", "N", "N", "Ga", "Ga", "Ga", "Ga", "Ga", "Ga", "Ga", "N", "N", "N", "N", "N", "N", "N", "Al", "Al", "Al", "Al", "Al", "Al", "Al", "N", "N", "N", "N", "N", "N", "N", "Ga", "Ga", "Ga", "Ga", "Ga", "Ga", "Ga", "N", "N", "N", "N", "N", "N", "N", "Al", "Al", "Al", "Al", "Al", "Al", "Al", "N", "N", "N", "N", "N", "N", "N", "Ga", "Ga", "Ga", "Ga", "Ga", "Ga", "Ga", "Cu", "Zn", "Zn", "Zn", "Zn", "Zn", "Zn", "Zn", "Zn", "Cu", "Cu", "Cu", "Cu", "Cu", "Cu", "Cu", "Cu", "Zn", "Zn", "Zn", "Zn", "Zn", "Zn", "Zn", "Zn", "Cu", "Cu", "Cu", "Cu", "Cu", "Cu", "Cu", "Cu", "Zn", "Zn", "Zn", "Zn", "Zn", "Zn", "Zn", "Zn", "Cu", "Cu", "Cu", "Cu", "Cu", "Cu", "Cu", "Cu"], "cartesian_positions_angstrom": [[-9.76, 0.02, -15.887], [-4.338, 2.747, -15.914], [-1.585, 2.741, -15.907], [-7.02, 0.02, -15.888], [-7.074, 2.747, -15.883], [-9.772, 2.743, -15.79], [-4.32, 0.019, -15.827], [-1.582, 0.018, -15.797], [-0.166, 1.456, -14.22], [-0.161, 4.025, -14.214], [-2.974, 1.456, -14.202], [-2.97, 4.024, -14.193], [-8.379, -1.288, -14.167], [-5.712, 1.432, -14.172], [-8.386, 1.33, -14.159], [-5.696, -1.383, -14.158], [-1.565, 2.719, -12.478], [-9.729, 0.0, -12.474], [-4.4, 2.736, -12.457], [-6.775, 0.03, -12.441], [-7.342, 2.76, -12.436], [-3.301, 0.021, -12.34], [-10.911, 2.754, -12.347], [-9.457, -0.005, -10.525], [-4.698, 2.72, -10.513], [-7.824, 2.723, -10.527], [-6.328, -0.001, -10.524], [-1.573, 2.722, -10.507], [-3.164, 0.003, -10.437], [-10.996, -2.722, -10.443], [-9.399, 1.808, -9.878], [-4.757, -0.916, -9.866], [-6.266, 1.805, -9.858], [-7.889, -0.918, -9.863], [-1.575, 4.529, -9.849], [-3.136, 1.828, -9.83], [-0.008, 1.829, -9.834], [-9.425, 1.814, -7.902], [-4.731, -0.91, -7.894], [-6.284, 1.813, -7.892], [-7.872, -0.911, -7.895], [-1.573, 4.537, -7.883], [-0.002, 1.821, -7.876], [-3.144, 1.82, -7.872], [-11.004, 2.722, -7.324], [-3.151, -0.003, -7.321], [-7.86, 2.722, -7.321], [-6.297, -0.002, -7.318], [-4.72, 2.726, -7.311], [-9.435, 0.003, -7.314], [-1.573, 2.726, -7.302], [-9.435, 0.001, -5.421], [-6.293, -0.0, -5.424], [-7.863, 2.724, -5.425], [-3.148, -0.002, -5.424], [-4.72, 2.724, -5.419], [0.002, -0.002, -5.426], [-1.573, 2.724, -5.412], [-11.007, -0.91, -4.761], [-7.864, -0.909, -4.761], [-9.435, 1.816, -4.761], [-4.72, -0.908, -4.76], [-6.292, 1.815, -4.76], [-1.572, 4.542, -4.761], [-3.147, 1.814, -4.76], [-11.009, -0.908, -2.798], [-7.864, -0.908, -2.798], [-9.436, 1.816, -2.798], [-4.718, -0.908, -2.798], [-6.291, 1.816, -2.798], [-1.573, 4.54, -2.798], [-3.145, 1.816, -2.798], [-9.436, 0.0, -2.226], [-6.291, 0.0, -2.226], [-7.864, 2.724, -2.226], [-3.145, 0.0, -2.226], [-4.718, 2.724, -2.226], [0.0, 0.0, -2.226], [-1.573, 2.724, -2.226], [-9.436, 0.0, -0.334], [-6.291, 0.0, -0.334], [-7.864, 2.724, -0.334], [-3.145, 0.0, -0.334], [-4.718, 2.724, -0.334], [0.0, 0.0, -0.334], [-1.573, 2.724, -0.334], [-11.009, -0.908, 0.334], [-7.864, -0.908, 0.334], [-9.436, 1.816, 0.334], [-4.718, -0.908, 0.334], [-6.291, 1.816, 0.334], [-1.573, 4.54, 0.334], [-3.145, 1.816, 0.334], [-11.009, -0.908, 2.3], [-7.864, -0.908, 2.3], [-9.436, 1.816, 2.3], [-4.718, -0.908, 2.3], [-6.291, 1.816, 2.3], [-1.573, 4.54, 2.3], [-3.145, 1.816, 2.3], [-9.436, 0.0, 2.872], [-6.291, 0.0, 2.872], [-7.864, 2.724, 2.872], [-3.145, 0.0, 2.872], [-4.718, 2.724, 2.872], [0.0, 0.0, 2.872], [-1.573, 2.724, 2.872], [-9.438, -0.008, 4.771], [-6.291, -0.008, 4.771], [-7.864, 2.719, 4.772], [-3.145, -0.007, 4.768], [-4.716, 2.717, 4.769], [-0.003, -0.007, 4.77], [-1.574, 2.717, 4.768], [-11.015, -0.916, 5.426], [-7.864, -0.913, 5.426], [-9.441, 1.809, 5.422], [-4.714, -0.916, 5.426], [-6.288, 1.809, 5.422], [-1.576, 4.53, 5.431], [-3.144, 1.807, 5.431], [-4.712, -0.924, 7.392], [-0.009, 1.8, 7.393], [-3.145, 1.797, 7.396], [-1.576, 4.52, 7.397], [-6.289, 1.801, 7.39], [-9.442, 1.8, 7.39], [-7.866, -0.92, 7.405], [-7.865, 2.701, 7.94], [-9.454, -0.016, 7.953], [-6.276, -0.016, 7.952], [-4.712, 2.708, 7.964], [-0.009, -0.016, 7.965], [-1.58, 2.706, 7.981], [-3.142, -0.017, 7.98], [-7.866, 2.686, 9.839], [-4.711, 2.695, 9.855], [-0.014, -0.03, 9.856], [-9.471, -0.029, 9.862], [-6.263, -0.029, 9.86], [-1.584, 2.691, 9.881], [-3.142, -0.031, 9.878], [-7.867, -0.889, 10.444], [-6.242, 1.774, 10.543], [-9.491, 1.775, 10.544], [-3.149, 1.777, 10.596], [-1.58, 4.502, 10.594], [-0.03, 1.762, 10.604], [-4.696, -0.961, 10.605], [-7.865, 2.811, 12.073], [-3.718, 4.252, 13.03], [-1.016, 1.538, 13.036], [-9.452, -1.135, 13.076], [-1.113, 4.318, 13.092], [-3.621, 1.581, 13.097], [-6.276, -1.139, 13.074], [-9.499, 1.504, 13.165], [-6.227, 1.503, 13.166], [-7.865, 2.905, 14.668], [-7.869, 0.184, 14.662], [-10.725, 0.191, 14.818], [-5.014, 0.18, 14.832], [-2.352, 2.926, 14.839], [-2.386, 0.19, 14.842], [-5.003, 2.904, 14.858], [-10.733, -2.547, 14.847], [-6.528, 1.547, 16.394], [-9.222, 1.543, 16.393], [-6.519, -1.193, 16.384], [-9.224, -1.192, 16.37], [-1.001, 1.547, 16.512], [-1.0, 4.265, 16.538], [-3.724, 4.265, 16.551], [-3.725, 1.544, 16.546], [-5.181, 0.18, 18.091], [-7.886, 0.169, 18.077], [-10.571, 0.166, 18.095], [-2.34, 2.891, 18.181], [-5.181, 2.892, 18.103], [-7.889, 2.899, 18.11], [-10.574, -2.543, 18.099], [-2.338, 0.185, 18.178], [-3.768, 4.258, 19.741], [-6.518, -1.189, 19.764], [-9.252, -1.188, 19.794], [-0.946, 1.531, 19.81], [-3.766, 1.534, 19.759], [-6.516, 1.53, 19.769], [-9.248, 1.53, 19.782], [-0.946, 4.26, 19.782], [-5.121, 0.164, 21.409], [-7.87, 0.178, 21.427], [-10.615, 0.191, 21.487], [-2.377, 2.913, 21.41], [-5.121, 2.9, 21.409], [-7.871, 2.885, 21.428], [-10.613, -2.578, 21.488], [-2.385, 0.147, 21.409]]}}, {"contact_face": "(111)", "contact_strains_percent": [0.8, 0.8], "area_angstrom2": 60.0, "formula": "Al28Cu28Ga35N63Zn31", "electron_barrier_eV": 1.5, "hole_barrier_eV": 2.68, "interface_energy_J_per_m2": 1.8, "rough_electron_barrier_at_the_opposite_face_eV": 2.51, "k_mesh": [4, 4, 1], "largest_force_eV_per_angstrom": 0.103, "relaxation_settled": true, "thickest_mixed_layer_angstrom": 0.0, "contact_atoms": 59, "contact_atoms_over_3.6_angstrom_from_the_semiconductors": 40, "structure_from_the_learned_potential": {"lattice_angstrom": [[-1.573, 8.172, 0.0], [-6.291, -5.448, 0.0], [0.074, 3.55, 36.165]], "species": ["Cu", "Cu", "Cu", "Cu", "Zn", "Zn", "Zn", "Zn", "Cu", "Cu", "Cu", "Zn", "Zn", "Zn", "N", "N", "N", "N", "N", "N", "N", "Ga", "Ga", "Ga", "Ga", "Ga", "Ga", "Ga", "N", "N", "N", "N", "N", "N", "N", "Al", "Al", "Al", "Al", "Al", "Al", "Al", "N", "N", "N", "N", "N", "N", "N", "Ga", "Ga", "Ga", "Ga", "Ga", "Ga", "Ga", "N", "N", "N", "N", "N", "N", "N", "Al", "Al", "Al", "Al", "Al", "Al", "Al", "N", "N", "N", "N", "N", "N", "N", "Ga", "Ga", "Ga", "Ga", "Ga", "Ga", "Ga", "N", "N", "N", "N", "N", "N", "N", "Al", "Al", "Al", "Al", "Al", "Al", "Al", "N", "N", "N", "N", "N", "N", "N", "Ga", "Ga", "Ga", "Ga", "Ga", "Ga", "Ga", "N", "N", "N", "N", "N", "N", "N", "Al", "Al", "Al", "Al", "Al", "Al", "Al", "N", "N", "N", "N", "N", "N", "N", "Ga", "Ga", "Ga", "Ga", "Ga", "Ga", "Ga", "Cu", "Zn", "Zn", "Zn", "Zn", "Cu", "Cu", "Cu", "Cu", "Zn", "Zn", "Zn", "Zn", "Cu", "Cu", "Cu", "Cu", "Zn", "Zn", "Zn", "Zn", "Cu", "Cu", "Cu", "Cu", "Zn", "Zn", "Zn", "Zn", "Cu", "Cu", "Cu", "Cu", "Zn", "Zn", "Zn", "Zn", "Cu", "Cu", "Cu", "Cu", "Zn", "Zn", "Zn", "Zn"], "cartesian_positions_angstrom": [[-6.273, -1.15, -14.373], [-5.386, -4.842, -14.418], [-2.594, -2.136, -14.4], [-3.165, 1.817, -14.212], [-5.552, 1.264, -13.748], [-2.467, 4.163, -13.747], [-1.482, 0.076, -13.691], [-4.722, -2.713, -12.687], [-1.218, 2.478, -12.553], [-3.596, -0.16, -12.558], [-4.638, 3.141, -12.534], [-3.538, 5.811, -12.202], [-7.339, 2.864, -12.197], [-6.418, -0.489, -12.189], [-4.719, -2.727, -10.606], [-1.541, 2.714, -10.592], [-3.17, -0.028, -10.599], [-4.73, 2.753, -10.584], [-3.16, 5.475, -10.387], [-7.83, 2.72, -10.384], [-6.31, -0.026, -10.372], [-3.145, 1.812, -9.993], [-4.755, 4.529, -9.845], [-6.282, -3.596, -9.847], [-1.613, 4.495, -9.821], [-4.689, -0.937, -9.846], [-1.59, -0.855, -9.827], [-6.236, 1.804, -9.814], [-3.146, 1.814, -7.956], [-6.286, -3.619, -7.889], [-4.732, 4.537, -7.888], [-1.588, 4.527, -7.872], [-4.708, -0.921, -7.888], [-1.576, -0.891, -7.877], [-6.274, 1.809, -7.868], [-6.292, -0.014, -7.323], [-3.156, 5.454, -7.323], [-6.281, -5.443, -7.322], [-4.701, 2.718, -7.323], [-1.586, 2.712, -7.324], [-3.148, 0.016, -7.324], [-4.718, -2.725, -7.298], [-4.719, -2.724, -5.414], [-6.292, -0.004, -5.427], [-3.149, 0.006, -5.429], [-4.712, 2.724, -5.428], [0.002, 0.002, -5.427], [-1.578, 2.718, -5.429], [-3.15, 5.451, -5.428], [-6.294, -3.632, -4.759], [-1.576, 4.538, -4.765], [-4.718, -0.905, -4.759], [-6.289, 1.815, -4.766], [-1.574, -0.905, -4.765], [-3.146, 1.816, -4.755], [-4.717, 4.539, -4.759], [-6.291, -3.632, -2.798], [-1.573, 4.54, -2.798], [-4.718, -0.908, -2.798], [-6.291, 1.816, -2.798], [-1.573, -0.908, -2.798], [-3.145, 1.816, -2.798], [-4.718, 4.54, -2.798], [-4.718, -2.724, -2.226], [-6.291, 0.0, -2.226], [-3.145, 0.0, -2.226], [-4.718, 2.724, -2.226], [0.0, 0.0, -2.226], [-1.573, 2.724, -2.226], [-3.145, 5.448, -2.226], [-4.718, -2.724, -0.334], [-6.291, 0.0, -0.334], [-3.145, 0.0, -0.334], [-4.718, 2.724, -0.334], [0.0, 0.0, -0.334], [-1.573, 2.724, -0.334], [-3.145, 5.448, -0.334], [-6.291, -3.632, 0.334], [-1.573, 4.54, 0.334], [-4.718, -0.908, 0.334], [-6.291, 1.816, 0.334], [-1.573, -0.908, 0.334], [-3.145, 1.816, 0.334], [-4.718, 4.54, 0.334], [-6.291, -3.632, 2.3], [-1.573, 4.54, 2.3], [-4.718, -0.908, 2.3], [-6.291, 1.816, 2.3], [-1.573, -0.908, 2.3], [-3.145, 1.816, 2.3], [-4.718, 4.54, 2.3], [-4.718, -2.724, 2.872], [-6.291, 0.0, 2.872], [-3.145, 0.0, 2.872], [-4.718, 2.724, 2.872], [0.0, 0.0, 2.872], [-1.573, 2.724, 2.872], [-3.145, 5.448, 2.872], [-4.722, -2.724, 4.771], [-6.292, -0.001, 4.773], [-3.145, 0.001, 4.773], [-4.721, 2.726, 4.773], [-0.001, 0.004, 4.771], [-1.57, 2.723, 4.77], [-3.146, 5.449, 4.782], [-6.291, -3.631, 5.433], [-1.569, 4.534, 5.423], [-4.716, -0.91, 5.42], [-6.296, 1.816, 5.418], [-1.569, -0.901, 5.423], [-3.144, 1.821, 5.417], [-4.727, 4.542, 5.422], [-4.709, -0.912, 7.392], [-6.299, 1.81, 7.39], [-6.29, -3.63, 7.414], [-1.566, 4.526, 7.406], [-1.564, -0.894, 7.409], [-4.733, 4.542, 7.406], [-3.144, 1.827, 7.389], [-3.151, 0.018, 7.938], [-3.145, 5.448, 7.901], [-4.729, 2.712, 7.934], [-1.573, 2.707, 7.981], [-6.276, -0.003, 7.939], [-7.846, 2.735, 7.979], [-4.733, -2.713, 7.98], [-3.153, 0.05, 9.835], [-3.148, 5.447, 9.805], [-4.756, 2.697, 9.829], [-6.252, -0.018, 9.836], [-1.577, 2.696, 9.912], [-7.834, 2.74, 9.908], [-4.744, -2.704, 9.912], [-3.196, 1.848, 10.599], [-1.602, -0.874, 10.414], [-4.732, 4.496, 10.427], [-1.534, 4.551, 10.436], [-6.29, 1.763, 10.598], [-4.672, -0.878, 10.596], [-6.295, -3.63, 10.714], [-3.16, 5.468, 12.113], [-4.05, -3.209, 12.748], [-4.725, 0.905, 12.759], [-1.513, 3.599, 12.796], [-0.799, -0.329, 12.747], [-3.161, -0.966, 13.125], [-7.132, 0.517, 13.049], [-3.908, 3.207, 13.022], [-6.303, -3.625, 13.507], [-2.456, 1.367, 14.067], [-6.238, 2.67, 14.099], [-5.506, -1.275, 14.067], [-3.15, 5.449, 14.487], [-4.095, -3.15, 15.142], [-1.499, 3.492, 15.197], [-4.708, 0.887, 15.264], [-0.719, -0.312, 15.138], [-7.117, 0.418, 15.732], [-3.97, 3.231, 15.725], [-6.278, -3.649, 16.145], [-3.075, -0.93, 15.816], [-2.458, 1.405, 16.69], [-5.437, -1.299, 16.693], [-3.118, 5.401, 16.924], [-6.258, 2.598, 16.742], [-1.454, 3.584, 17.627], [-4.692, 0.868, 17.778], [-0.837, -0.387, 17.56], [-3.975, -3.261, 17.566], [-3.137, -1.045, 18.415], [-6.256, -3.687, 18.694], [-3.838, 3.185, 18.311], [-7.137, 0.504, 18.307], [-2.428, 1.24, 19.266], [-5.544, -1.271, 19.262], [-3.105, 5.387, 19.41], [-6.129, 2.648, 19.309], [-3.994, -3.114, 19.99], [-0.654, -0.465, 19.979], [-4.666, 0.836, 20.453], [-1.566, 3.442, 20.054], [-2.989, -0.974, 21.024], [-6.241, -3.711, 21.23], [-3.959, 3.227, 20.942], [-7.112, 0.307, 20.937]]}, "structure_relaxed_in_r2scan": {"lattice_angstrom": [[-1.573, 8.172, 0.0], [-6.291, -5.448, 0.0], [0.05, 3.553, 36.176]], "species": ["Cu", "Cu", "Cu", "Cu", "Zn", "Zn", "Zn", "Zn", "Cu", "Cu", "Cu", "Zn", "Zn", "Zn", "N", "N", "N", "N", "N", "N", "N", "Ga", "Ga", "Ga", "Ga", "Ga", "Ga", "Ga", "N", "N", "N", "N", "N", "N", "N", "Al", "Al", "Al", "Al", "Al", "Al", "Al", "N", "N", "N", "N", "N", "N", "N", "Ga", "Ga", "Ga", "Ga", "Ga", "Ga", "Ga", "N", "N", "N", "N", "N", "N", "N", "Al", "Al", "Al", "Al", "Al", "Al", "Al", "N", "N", "N", "N", "N", "N", "N", "Ga", "Ga", "Ga", "Ga", "Ga", "Ga", "Ga", "N", "N", "N", "N", "N", "N", "N", "Al", "Al", "Al", "Al", "Al", "Al", "Al", "N", "N", "N", "N", "N", "N", "N", "Ga", "Ga", "Ga", "Ga", "Ga", "Ga", "Ga", "N", "N", "N", "N", "N", "N", "N", "Al", "Al", "Al", "Al", "Al", "Al", "Al", "N", "N", "N", "N", "N", "N", "N", "Ga", "Ga", "Ga", "Ga", "Ga", "Ga", "Ga", "Cu", "Zn", "Zn", "Zn", "Zn", "Cu", "Cu", "Cu", "Cu", "Zn", "Zn", "Zn", "Zn", "Cu", "Cu", "Cu", "Cu", "Zn", "Zn", "Zn", "Zn", "Cu", "Cu", "Cu", "Cu", "Zn", "Zn", "Zn", "Zn", "Cu", "Cu", "Cu", "Cu", "Zn", "Zn", "Zn", "Zn", "Cu", "Cu", "Cu", "Cu", "Zn", "Zn", "Zn", "Zn"], "cartesian_positions_angstrom": [[-6.273, -1.1, -14.384], [-5.375, -4.87, -14.425], [-2.548, -2.163, -14.405], [-3.15, 1.834, -14.23], [-5.523, 1.267, -13.733], [-2.451, 4.188, -13.732], [-1.468, 0.075, -13.712], [-4.703, -2.688, -12.698], [-1.24, 2.477, -12.539], [-3.562, -0.124, -12.542], [-4.593, 3.142, -12.518], [-3.569, 5.851, -12.187], [-7.311, 2.888, -12.191], [-6.394, -0.51, -12.183], [-4.722, -2.726, -10.599], [-1.544, 2.714, -10.58], [-3.171, -0.03, -10.58], [-4.729, 2.756, -10.573], [-3.16, 5.48, -10.386], [-7.828, 2.717, -10.387], [-6.314, -0.026, -10.37], [-3.146, 1.812, -9.995], [-4.754, 4.532, -9.847], [-6.285, -3.599, -9.85], [-1.616, 4.498, -9.821], [-4.694, -0.936, -9.844], [-1.586, -0.853, -9.82], [-6.238, 1.801, -9.813], [-3.147, 1.814, -7.952], [-6.287, -3.62, -7.884], [-4.734, 4.538, -7.883], [-1.591, 4.527, -7.866], [-4.71, -0.922, -7.881], [-1.575, -0.889, -7.867], [-6.275, 1.808, -7.862], [-6.294, -0.014, -7.319], [-3.157, 5.454, -7.318], [-6.281, -5.442, -7.317], [-4.703, 2.718, -7.321], [-1.587, 2.712, -7.322], [-3.15, 0.015, -7.321], [-4.72, -2.726, -7.296], [-4.719, -2.725, -5.408], [-6.293, -0.005, -5.421], [-3.149, 0.005, -5.424], [-4.711, 2.723, -5.423], [0.003, 0.001, -5.42], [-1.577, 2.717, -5.424], [-3.15, 5.451, -5.421], [-6.294, -3.633, -4.759], [-1.577, 4.537, -4.766], [-4.719, -0.906, -4.76], [-6.288, 1.814, -4.766], [-1.574, -0.905, -4.765], [-3.146, 1.815, -4.756], [-4.717, 4.538, -4.759], [-6.291, -3.632, -2.798], [-1.573, 4.54, -2.798], [-4.718, -0.908, -2.798], [-6.291, 1.816, -2.798], [-1.573, -0.908, -2.798], [-3.145, 1.816, -2.798], [-4.718, 4.54, -2.798], [-4.718, -2.724, -2.226], [-6.291, 0.0, -2.226], [-3.145, 0.0, -2.226], [-4.718, 2.724, -2.226], [0.0, 0.0, -2.226], [-1.573, 2.724, -2.226], [-3.145, 5.448, -2.226], [-4.718, -2.724, -0.334], [-6.291, 0.0, -0.334], [-3.145, 0.0, -0.334], [-4.718, 2.724, -0.334], [0.0, 0.0, -0.334], [-1.573, 2.724, -0.334], [-3.145, 5.448, -0.334], [-6.291, -3.632, 0.334], [-1.573, 4.54, 0.334], [-4.718, -0.908, 0.334], [-6.291, 1.816, 0.334], [-1.573, -0.908, 0.334], [-3.145, 1.816, 0.334], [-4.718, 4.54, 0.334], [-6.291, -3.632, 2.3], [-1.573, 4.54, 2.3], [-4.718, -0.908, 2.3], [-6.291, 1.816, 2.3], [-1.573, -0.908, 2.3], [-3.145, 1.816, 2.3], [-4.718, 4.54, 2.3], [-4.718, -2.724, 2.872], [-6.291, 0.0, 2.872], [-3.145, 0.0, 2.872], [-4.718, 2.724, 2.872], [0.0, 0.0, 2.872], [-1.573, 2.724, 2.872], [-3.145, 5.448, 2.872], [-4.722, -2.724, 4.769], [-6.292, -0.002, 4.771], [-3.143, 0.002, 4.771], [-4.721, 2.727, 4.771], [-0.001, 0.004, 4.769], [-1.571, 2.723, 4.769], [-3.146, 5.449, 4.78], [-6.292, -3.631, 5.432], [-1.571, 4.534, 5.427], [-4.716, -0.909, 5.419], [-6.296, 1.816, 5.419], [-1.568, -0.901, 5.427], [-3.146, 1.822, 5.42], [-4.727, 4.542, 5.427], [-4.711, -0.907, 7.383], [-6.299, 1.811, 7.383], [-6.293, -3.629, 7.403], [-1.571, 4.528, 7.403], [-1.564, -0.895, 7.403], [-4.735, 4.546, 7.404], [-3.15, 1.828, 7.384], [-3.15, 0.018, 7.943], [-3.148, 5.45, 7.922], [-4.733, 2.716, 7.944], [-1.576, 2.705, 7.986], [-6.279, -0.003, 7.943], [-7.846, 2.736, 7.985], [-4.739, -2.708, 7.983], [-3.144, 0.056, 9.832], [-3.149, 5.451, 9.818], [-4.77, 2.704, 9.835], [-6.255, -0.027, 9.832], [-1.585, 2.684, 9.903], [-7.822, 2.742, 9.9], [-4.754, -2.686, 9.898], [-3.204, 1.856, 10.61], [-1.593, -0.859, 10.449], [-4.751, 4.507, 10.445], [-1.532, 4.537, 10.456], [-6.301, 1.75, 10.616], [-4.663, -0.87, 10.61], [-6.292, -3.627, 10.739], [-3.166, 5.458, 12.124], [-4.02, -3.255, 12.772], [-4.724, 0.903, 12.719], [-1.508, 3.638, 12.805], [-0.845, -0.362, 12.785], [-3.212, -0.984, 13.145], [-7.112, 0.556, 13.098], [-3.875, 3.173, 13.101], [-6.314, -3.622, 13.404], [-2.429, 1.344, 14.111], [-6.25, 2.697, 14.133], [-5.524, -1.299, 14.131], [-3.14, 5.445, 14.489], [-4.061, -3.134, 15.147], [-1.536, 3.479, 15.19], [-4.722, 0.895, 15.267], [-0.705, -0.357, 15.164], [-7.102, 0.399, 15.749], [-3.968, 3.22, 15.745], [-6.277, -3.65, 16.064], [-3.09, -0.921, 15.79], [-2.45, 1.382, 16.737], [-5.436, -1.314, 16.745], [-3.11, 5.417, 16.919], [-6.258, 2.621, 16.775], [-1.471, 3.588, 17.61], [-4.701, 0.879, 17.793], [-0.81, -0.411, 17.578], [-3.955, -3.239, 17.57], [-3.128, -1.008, 18.386], [-6.242, -3.676, 18.601], [-3.858, 3.189, 18.329], [-7.118, 0.466, 18.338], [-2.41, 1.261, 19.292], [-5.511, -1.284, 19.293], [-3.109, 5.402, 19.402], [-6.149, 2.65, 19.324], [-3.967, -3.135, 20.004], [-0.673, -0.464, 20.003], [-4.672, 0.851, 20.492], [-1.548, 3.488, 20.031], [-3.005, -0.98, 21.006], [-6.25, -3.694, 21.14], [-3.933, 3.224, 20.954], [-7.107, 0.325, 20.963]]}}, {"contact_face": "(111)", "contact_strains_percent": [0.8, 0.8], "area_angstrom2": 60.0, "formula": "Al28Cu29Ga35N63Zn32", "electron_barrier_eV": 1.56, "hole_barrier_eV": 2.63, "interface_energy_J_per_m2": 1.83, "rough_electron_barrier_at_the_opposite_face_eV": 2.21, "k_mesh": [4, 4, 1], "largest_force_eV_per_angstrom": 0.115, "relaxation_settled": true, "thickest_mixed_layer_angstrom": 0.0, "contact_atoms": 61, "contact_atoms_over_3.6_angstrom_from_the_semiconductors": 44, "structure_from_the_learned_potential": {"lattice_angstrom": [[-1.573, 8.172, 0.0], [-6.291, -5.448, 0.0], [-1.569, -2.735, 36.602]], "species": ["Cu", "Cu", "Cu", "Cu", "Zn", "Zn", "Zn", "Zn", "Cu", "Cu", "Cu", "Cu", "Zn", "Zn", "Zn", "Zn", "N", "N", "N", "N", "N", "N", "N", "Ga", "Ga", "Ga", "Ga", "Ga", "Ga", "Ga", "N", "N", "N", "N", "N", "N", "N", "Al", "Al", "Al", "Al", "Al", "Al", "Al", "N", "N", "N", "N", "N", "N", "N", "Ga", "Ga", "Ga", "Ga", "Ga", "Ga", "Ga", "N", "N", "N", "N", "N", "N", "N", "Al", "Al", "Al", "Al", "Al", "Al", "Al", "N", "N", "N", "N", "N", "N", "N", "Ga", "Ga", "Ga", "Ga", "Ga", "Ga", "Ga", "N", "N", "N", "N", "N", "N", "N", "Al", "Al", "Al", "Al", "Al", "Al", "Al", "N", "N", "N", "N", "N", "N", "N", "Ga", "Ga", "Ga", "Ga", "Ga", "Ga", "Ga", "N", "N", "N", "N", "N", "N", "N", "Al", "Al", "Al", "Al", "Al", "Al", "Al", "N", "N", "N", "N", "N", "N", "N", "Ga", "Ga", "Ga", "Ga", "Ga", "Ga", "Ga", "Cu", "Zn", "Zn", "Zn", "Zn", "Cu", "Cu", "Cu", "Cu", "Zn", "Zn", "Zn", "Zn", "Cu", "Cu", "Cu", "Cu", "Zn", "Zn", "Zn", "Zn", "Cu", "Cu", "Cu", "Cu", "Zn", "Zn", "Zn", "Zn", "Cu", "Cu", "Cu", "Cu", "Zn", "Zn", "Zn", "Zn", "Cu", "Cu", "Cu", "Cu", "Zn", "Zn", "Zn", "Zn"], "cartesian_positions_angstrom": [[-6.283, 0.006, -14.833], [-5.538, -4.239, -14.608], [-3.003, 2.772, -14.604], [-2.468, -1.256, -14.608], [-4.099, 0.635, -13.926], [-6.848, -2.208, -13.943], [-1.636, 7.031, -13.926], [-4.721, 4.542, -14.052], [-1.571, 0.908, -13.578], [-4.796, -2.599, -12.564], [-4.785, 2.613, -12.555], [-3.009, 5.44, -12.56], [-6.291, -0.003, -12.401], [-7.36, 3.25, -12.24], [-2.273, 2.893, -12.241], [-2.939, -0.701, -12.243], [-4.741, -2.716, -10.593], [-4.717, 2.698, -10.587], [-3.126, 5.461, -10.59], [-6.292, -0.002, -10.477], [-7.826, 2.766, -10.435], [-1.63, 2.734, -10.436], [-3.128, -0.056, -10.438], [-4.718, 4.539, -9.955], [-6.31, -3.579, -9.832], [-1.518, -0.919, -9.834], [-3.182, 1.771, -9.833], [-6.265, 1.817, -9.838], [-1.589, 4.56, -9.839], [-4.729, -0.934, -9.84], [-4.718, 4.539, -7.947], [-6.293, -3.618, -7.882], [-1.559, -0.914, -7.882], [-3.156, 1.805, -7.882], [-6.282, 1.814, -7.885], [-1.577, 4.548, -7.885], [-4.723, -0.917, -7.886], [-3.145, -0.011, -7.318], [-6.283, -5.443, -7.318], [-1.582, 2.727, -7.317], [-3.154, 5.443, -7.321], [-4.718, 2.733, -7.321], [-4.71, -2.73, -7.32], [-6.291, -0.001, -7.309], [-4.715, -2.727, -5.428], [-6.292, -0.0, -5.421], [-3.146, -0.001, -5.426], [-4.719, 2.73, -5.428], [-0.0, 0.001, -5.426], [-1.575, 2.724, -5.426], [-3.151, 5.446, -5.428], [-6.291, -3.63, -4.761], [-1.576, 4.541, -4.76], [-4.718, -0.91, -4.76], [-6.29, 1.818, -4.76], [-1.573, -0.908, -4.761], [-3.147, 1.816, -4.761], [-4.719, 4.54, -4.755], [-6.291, -3.632, -2.798], [-1.573, 4.54, -2.798], [-4.718, -0.908, -2.798], [-6.291, 1.816, -2.798], [-1.573, -0.908, -2.798], [-3.145, 1.816, -2.798], [-4.718, 4.54, -2.798], [-4.718, -2.724, -2.226], [-6.291, 0.0, -2.226], [-3.145, 0.0, -2.226], [-4.718, 2.724, -2.226], [0.0, 0.0, -2.226], [-1.573, 2.724, -2.226], [-3.145, 5.448, -2.226], [-4.718, -2.724, -0.334], [-6.291, 0.0, -0.334], [-3.145, 0.0, -0.334], [-4.718, 2.724, -0.334], [0.0, 0.0, -0.334], [-1.573, 2.724, -0.334], [-3.145, 5.448, -0.334], [-6.291, -3.632, 0.334], [-1.573, 4.54, 0.334], [-4.718, -0.908, 0.334], [-6.291, 1.816, 0.334], [-1.573, -0.908, 0.334], [-3.145, 1.816, 0.334], [-4.718, 4.54, 0.334], [-6.291, -3.632, 2.3], [-1.573, 4.54, 2.3], [-4.718, -0.908, 2.3], [-6.291, 1.816, 2.3], [-1.573, -0.908, 2.3], [-3.145, 1.816, 2.3], [-4.718, 4.54, 2.3], [-4.718, -2.724, 2.872], [-6.291, 0.0, 2.872], [-3.145, 0.0, 2.872], [-4.718, 2.724, 2.872], [0.0, 0.0, 2.872], [-1.573, 2.724, 2.872], [-3.145, 5.448, 2.872], [-4.72, -2.726, 4.772], [-6.291, 0.002, 4.773], [-3.148, 0.003, 4.772], [-4.72, 2.725, 4.773], [-0.0, -0.001, 4.774], [-1.573, 2.725, 4.773], [-3.145, 5.449, 4.772], [-6.292, -3.633, 5.424], [-1.572, 4.541, 5.424], [-4.719, -0.91, 5.419], [-6.291, 1.817, 5.429], [-1.576, -0.906, 5.42], [-3.147, 1.819, 5.424], [-4.717, 4.541, 5.42], [-6.291, 1.816, 7.413], [-3.148, 1.822, 7.404], [-4.717, -0.916, 7.393], [-6.294, -3.637, 7.404], [-1.582, -0.905, 7.393], [-1.568, 4.539, 7.402], [-4.712, 4.545, 7.392], [-4.715, -2.732, 7.944], [-4.717, 2.738, 7.957], [-3.139, 5.454, 7.946], [-6.28, -0.008, 7.955], [-1.573, 2.725, 7.957], [-0.013, -0.007, 7.955], [-3.155, 0.003, 7.946], [-4.723, 2.768, 9.872], [-6.256, -0.019, 9.866], [-4.714, -2.755, 9.85], [-0.037, -0.025, 9.868], [-1.575, 2.726, 9.874], [-3.18, 0.013, 9.851], [-3.123, 5.466, 9.851], [-4.697, 4.58, 10.568], [-1.545, 4.584, 10.537], [-4.7, -0.946, 10.565], [-6.294, 1.815, 10.503], [-6.271, -3.679, 10.52], [-1.622, -0.909, 10.562], [-3.198, 1.82, 10.53], [-1.567, 2.705, 12.181], [-5.496, -2.233, 12.808], [-3.196, 4.492, 12.81], [-2.31, 0.411, 12.795], [-6.283, 1.816, 12.876], [-7.169, -0.502, 13.355], [-6.28, -4.445, 13.436], [-3.837, 2.191, 13.44], [-3.138, -1.83, 12.861], [-5.451, 4.123, 14.146], [-2.396, 6.82, 14.156], [-4.711, -0.069, 14.152], [-1.565, 2.732, 14.534], [-2.376, 0.468, 15.27], [-5.496, -2.315, 15.295], [-3.11, 4.556, 15.293], [-6.257, 1.845, 15.209], [-6.298, -4.58, 16.017], [-3.139, -1.815, 15.665], [-7.024, -0.426, 15.953], [-3.931, 2.294, 16.022], [-4.648, -0.037, 16.791], [-1.542, 2.751, 16.912], [-5.497, 4.152, 16.785], [-2.413, 6.76, 16.789], [-6.283, 1.816, 17.629], [-3.149, 4.493, 17.765], [-5.514, -2.253, 17.767], [-2.305, 0.483, 17.741], [-3.126, -1.806, 18.184], [-6.221, -4.544, 18.586], [-3.955, 2.208, 18.586], [-7.097, -0.411, 18.536], [-4.728, -0.09, 19.383], [-1.563, 2.725, 19.332], [-5.416, 4.115, 19.378], [-2.407, 6.85, 19.379], [-2.991, 4.545, 20.256], [-6.278, 1.814, 20.073], [-2.432, 0.569, 20.235], [-5.559, -2.418, 20.258], [-3.136, -1.819, 20.652], [-6.313, -4.666, 21.174], [-4.007, 2.341, 21.172], [-6.954, -0.425, 21.145]]}, "structure_relaxed_in_r2scan": {"lattice_angstrom": [[-1.573, 8.172, 0.0], [-6.291, -5.448, 0.0], [-1.582, -2.721, 36.533]], "species": ["Cu", "Cu", "Cu", "Cu", "Zn", "Zn", "Zn", "Zn", "Cu", "Cu", "Cu", "Cu", "Zn", "Zn", "Zn", "Zn", "N", "N", "N", "N", "N", "N", "N", "Ga", "Ga", "Ga", "Ga", "Ga", "Ga", "Ga", "N", "N", "N", "N", "N", "N", "N", "Al", "Al", "Al", "Al", "Al", "Al", "Al", "N", "N", "N", "N", "N", "N", "N", "Ga", "Ga", "Ga", "Ga", "Ga", "Ga", "Ga", "N", "N", "N", "N", "N", "N", "N", "Al", "Al", "Al", "Al", "Al", "Al", "Al", "N", "N", "N", "N", "N", "N", "N", "Ga", "Ga", "Ga", "Ga", "Ga", "Ga", "Ga", "N", "N", "N", "N", "N", "N", "N", "Al", "Al", "Al", "Al", "Al", "Al", "Al", "N", "N", "N", "N", "N", "N", "N", "Ga", "Ga", "Ga", "Ga", "Ga", "Ga", "Ga", "N", "N", "N", "N", "N", "N", "N", "Al", "Al", "Al", "Al", "Al", "Al", "Al", "N", "N", "N", "N", "N", "N", "N", "Ga", "Ga", "Ga", "Ga", "Ga", "Ga", "Ga", "Cu", "Zn", "Zn", "Zn", "Zn", "Cu", "Cu", "Cu", "Cu", "Zn", "Zn", "Zn", "Zn", "Cu", "Cu", "Cu", "Cu", "Zn", "Zn", "Zn", "Zn", "Cu", "Cu", "Cu", "Cu", "Zn", "Zn", "Zn", "Zn", "Cu", "Cu", "Cu", "Cu", "Zn", "Zn", "Zn", "Zn", "Cu", "Cu", "Cu", "Cu", "Zn", "Zn", "Zn", "Zn"], "cartesian_positions_angstrom": [[-6.281, -0.003, -14.766], [-5.546, -4.239, -14.595], [-3.007, 2.756, -14.562], [-2.465, -1.261, -14.559], [-4.082, 0.604, -13.911], [-6.871, -2.229, -13.925], [-1.626, 7.05, -13.92], [-4.731, 4.515, -14.072], [-1.566, 0.899, -13.521], [-4.767, -2.587, -12.573], [-4.786, 2.607, -12.545], [-3.01, 5.406, -12.573], [-6.291, -0.014, -12.384], [-7.312, 3.276, -12.231], [-2.284, 2.906, -12.22], [-2.933, -0.746, -12.217], [-4.741, -2.709, -10.594], [-4.719, 2.699, -10.574], [-3.124, 5.464, -10.594], [-6.292, 0.0, -10.462], [-7.824, 2.773, -10.44], [-1.634, 2.735, -10.419], [-3.125, -0.056, -10.431], [-4.718, 4.542, -9.968], [-6.311, -3.574, -9.838], [-1.51, -0.916, -9.839], [-3.186, 1.77, -9.832], [-6.267, 1.82, -9.837], [-1.591, 4.563, -9.836], [-4.73, -0.932, -9.838], [-4.718, 4.542, -7.948], [-6.293, -3.615, -7.88], [-1.556, -0.912, -7.881], [-3.159, 1.805, -7.876], [-6.282, 1.817, -7.876], [-1.58, 4.55, -7.876], [-4.723, -0.917, -7.878], [-3.145, -0.01, -7.316], [-6.283, -5.441, -7.315], [-1.582, 2.729, -7.318], [-3.155, 5.445, -7.319], [-4.718, 2.735, -7.32], [-4.71, -2.729, -7.319], [-6.292, 0.001, -7.306], [-4.714, -2.727, -5.424], [-6.291, 0.0, -5.415], [-3.144, -0.003, -5.422], [-4.718, 2.73, -5.425], [0.001, 0.003, -5.421], [-1.575, 2.725, -5.422], [-3.151, 5.447, -5.424], [-6.291, -3.63, -4.762], [-1.576, 4.541, -4.761], [-4.717, -0.91, -4.761], [-6.289, 1.819, -4.761], [-1.571, -0.908, -4.761], [-3.147, 1.815, -4.763], [-4.718, 4.54, -4.755], [-6.291, -3.632, -2.798], [-1.573, 4.54, -2.798], [-4.718, -0.908, -2.798], [-6.291, 1.816, -2.798], [-1.573, -0.908, -2.798], [-3.145, 1.816, -2.798], [-4.718, 4.54, -2.798], [-4.718, -2.724, -2.226], [-6.291, 0.0, -2.226], [-3.145, 0.0, -2.226], [-4.718, 2.724, -2.226], [0.0, 0.0, -2.226], [-1.573, 2.724, -2.226], [-3.145, 5.448, -2.226], [-4.718, -2.724, -0.334], [-6.291, 0.0, -0.334], [-3.145, 0.0, -0.334], [-4.718, 2.724, -0.334], [0.0, 0.0, -0.334], [-1.573, 2.724, -0.334], [-3.145, 5.448, -0.334], [-6.291, -3.632, 0.334], [-1.573, 4.54, 0.334], [-4.718, -0.908, 0.334], [-6.291, 1.816, 0.334], [-1.573, -0.908, 0.334], [-3.145, 1.816, 0.334], [-4.718, 4.54, 0.334], [-6.291, -3.632, 2.3], [-1.573, 4.54, 2.3], [-4.718, -0.908, 2.3], [-6.291, 1.816, 2.3], [-1.573, -0.908, 2.3], [-3.145, 1.816, 2.3], [-4.718, 4.54, 2.3], [-4.718, -2.724, 2.872], [-6.291, 0.0, 2.872], [-3.145, 0.0, 2.872], [-4.718, 2.724, 2.872], [0.0, 0.0, 2.872], [-1.573, 2.724, 2.872], [-3.145, 5.448, 2.872], [-4.718, -2.729, 4.77], [-6.29, -0.0, 4.772], [-3.146, 0.0, 4.77], [-4.718, 2.722, 4.772], [0.002, -0.003, 4.772], [-1.572, 2.722, 4.772], [-3.142, 5.447, 4.77], [-6.292, -3.636, 5.428], [-1.569, 4.538, 5.428], [-4.718, -0.912, 5.422], [-6.289, 1.814, 5.434], [-1.573, -0.908, 5.423], [-3.145, 1.817, 5.428], [-4.714, 4.539, 5.423], [-6.288, 1.813, 7.409], [-3.145, 1.818, 7.4], [-4.716, -0.922, 7.388], [-6.292, -3.641, 7.4], [-1.579, -0.907, 7.39], [-1.565, 4.537, 7.4], [-4.707, 4.542, 7.39], [-4.712, -2.739, 7.952], [-4.714, 2.735, 7.969], [-3.135, 5.453, 7.956], [-6.277, -0.011, 7.968], [-1.57, 2.722, 7.969], [-0.01, -0.01, 7.969], [-3.155, -0.002, 7.952], [-4.713, 2.764, 9.87], [-6.248, -0.024, 9.869], [-4.701, -2.776, 9.851], [-0.032, -0.029, 9.87], [-1.568, 2.724, 9.875], [-3.192, 0.004, 9.85], [-3.11, 5.481, 9.855], [-4.677, 4.578, 10.586], [-1.539, 4.588, 10.565], [-4.701, -0.968, 10.576], [-6.284, 1.813, 10.534], [-6.261, -3.686, 10.556], [-1.624, -0.897, 10.585], [-3.196, 1.81, 10.557], [-1.571, 2.704, 12.19], [-5.508, -2.185, 12.799], [-3.212, 4.468, 12.794], [-2.269, 0.403, 12.79], [-6.288, 1.824, 12.894], [-7.2, -0.486, 13.366], [-6.264, -4.406, 13.471], [-3.825, 2.162, 13.463], [-3.133, -1.835, 12.845], [-5.445, 4.124, 14.141], [-2.377, 6.84, 14.176], [-4.725, -0.061, 14.151], [-1.563, 2.749, 14.55], [-2.369, 0.473, 15.245], [-5.498, -2.298, 15.274], [-3.118, 4.576, 15.261], [-6.232, 1.872, 15.207], [-6.296, -4.568, 15.989], [-3.143, -1.806, 15.651], [-7.036, -0.399, 15.923], [-3.914, 2.302, 15.997], [-4.66, -0.044, 16.779], [-1.548, 2.769, 16.927], [-5.485, 4.144, 16.794], [-2.433, 6.788, 16.803], [-6.285, 1.799, 17.593], [-3.16, 4.508, 17.727], [-5.52, -2.264, 17.729], [-2.326, 0.497, 17.714], [-3.149, -1.796, 18.183], [-6.224, -4.558, 18.536], [-3.973, 2.226, 18.557], [-7.109, -0.426, 18.498], [-4.751, -0.079, 19.376], [-1.57, 2.717, 19.347], [-5.429, 4.112, 19.389], [-2.41, 6.851, 19.372], [-3.008, 4.549, 20.202], [-6.296, 1.815, 20.015], [-2.457, 0.553, 20.191], [-5.551, -2.417, 20.206], [-3.148, -1.816, 20.646], [-6.326, -4.659, 21.139], [-4.023, 2.338, 21.155], [-6.97, -0.43, 21.112]]}}, {"contact_face": "(210)", "contact_strains_percent": [-3.6, -6.7], "area_angstrom2": 34.3, "formula": "Al16Cu15Ga20N36Zn18", "electron_barrier_eV": 1.97, "hole_barrier_eV": 2.21, "interface_energy_J_per_m2": 1.39, "rough_electron_barrier_at_the_opposite_face_eV": 2.34, "k_mesh": [6, 4, 1], "largest_force_eV_per_angstrom": 0.086, "relaxation_settled": true, "thickest_mixed_layer_angstrom": 0.0, "contact_atoms": 33, "contact_atoms_over_3.6_angstrom_from_the_semiconductors": 23, "structure_from_the_learned_potential": {"lattice_angstrom": [[0.0, 5.448, 0.0], [-6.291, 0.0, 0.0], [-1.404, -0.025, 35.811]], "species": ["Zn", "Zn", "Cu", "Cu", "Cu", "Zn", "Zn", "Zn", "Zn", "N", "N", "N", "N", "Ga", "Ga", "Ga", "Ga", "N", "N", "N", "N", "Al", "Al", "Al", "Al", "N", "N", "N", "N", "Ga", "Ga", "Ga", "Ga", "N", "N", "N", "N", "Al", "Al", "Al", "Al", "N", "N", "N", "N", "Ga", "Ga", "Ga", "Ga", "N", "N", "N", "N", "Al", "Al", "Al", "Al", "N", "N", "N", "N", "Ga", "Ga", "Ga", "Ga", "N", "N", "N", "N", "Al", "Al", "Al", "Al", "N", "N", "N", "N", "Ga", "Ga", "Ga", "Ga", "Zn", "Zn", "Cu", "Cu", "Zn", "Zn", "Cu", "Cu", "Zn", "Zn", "Cu", "Cu", "Zn", "Zn", "Cu", "Cu", "Zn", "Zn", "Cu", "Cu", "Zn", "Zn", "Cu", "Cu"], "cartesian_positions_angstrom": [[-3.898, 0.556, -14.574], [-3.647, 3.302, -14.413], [-5.946, 4.421, -14.442], [-5.971, 1.9, -14.374], [-1.565, 0.472, -13.879], [-1.49, 2.703, -12.644], [-3.176, 5.104, -12.362], [-4.947, 2.847, -12.395], [-6.096, 0.167, -12.351], [-1.572, 2.728, -10.613], [-3.153, 5.424, -10.474], [-4.737, 2.732, -10.486], [-6.271, 0.008, -10.445], [-3.135, 1.82, -9.91], [-1.56, 4.519, -9.869], [-0.026, 1.832, -9.839], [-4.717, 4.537, -9.793], [-3.142, 1.818, -7.929], [-1.569, 4.532, -7.908], [-0.008, 1.82, -7.889], [-4.717, 4.538, -7.862], [-0.005, 5.447, -7.313], [-3.137, 0.004, -7.325], [-4.714, 2.716, -7.316], [-1.58, 2.725, -7.314], [-3.143, 5.452, -5.433], [-4.718, 2.72, -5.427], [-0.004, 0.001, -5.425], [-1.577, 2.724, -5.426], [-4.717, 4.541, -4.764], [-6.293, 1.817, -4.758], [-1.575, 4.541, -4.758], [-3.146, 1.815, -4.755], [-4.718, 4.54, -2.798], [-6.291, 1.816, -2.798], [-1.573, 4.54, -2.798], [-3.145, 1.816, -2.798], [-3.145, 5.448, -2.226], [-4.718, 2.724, -2.226], [0.0, 0.0, -2.226], [-1.573, 2.724, -2.226], [-3.145, 5.448, -0.334], [-4.718, 2.724, -0.334], [0.0, 0.0, -0.334], [-1.573, 2.724, -0.334], [-4.718, 4.54, 0.334], [-6.291, 1.816, 0.334], [-1.573, 4.54, 0.334], [-3.145, 1.816, 0.334], [-4.718, 4.54, 2.3], [-6.291, 1.816, 2.3], [-1.573, 4.54, 2.3], [-3.145, 1.816, 2.3], [-3.145, 5.448, 2.872], [-4.718, 2.724, 2.872], [0.0, 0.0, 2.872], [-1.573, 2.724, 2.872], [-3.148, 5.449, 4.773], [-4.721, 2.726, 4.769], [0.001, 0.001, 4.77], [-1.574, 2.725, 4.775], [-4.72, 4.539, 5.427], [-6.289, 1.816, 5.426], [-1.571, 4.545, 5.422], [-3.15, 1.819, 5.422], [-3.154, 1.819, 7.395], [-1.566, 4.549, 7.396], [0.006, 1.813, 7.402], [-4.719, 4.535, 7.404], [0.008, 0.002, 7.969], [-4.722, 2.724, 7.972], [-1.573, 2.725, 7.932], [-3.147, 0.001, 7.943], [-1.58, 2.726, 9.815], [0.021, 0.0, 9.895], [-3.151, 0.006, 9.848], [-4.729, 2.726, 9.902], [-4.697, 4.54, 10.572], [-0.024, 1.834, 10.565], [-1.582, 4.534, 10.514], [-3.135, 1.822, 10.523], [-0.982, 0.54, 12.787], [-0.954, 3.253, 12.778], [-3.029, 4.603, 12.714], [-3.028, 1.899, 13.006], [-4.896, 3.309, 13.64], [-4.899, 0.485, 13.617], [-0.36, 4.628, 14.916], [-0.391, 1.887, 14.871], [-2.481, 3.287, 15.012], [-2.495, 0.477, 14.989], [-4.387, 4.619, 15.948], [-4.384, 1.875, 15.81], [-6.222, 0.545, 17.04], [-6.234, 3.228, 16.995], [-2.015, 4.628, 17.1], [-2.03, 1.856, 17.041], [-3.879, 0.548, 18.056], [-3.886, 3.209, 17.982], [-5.689, 4.571, 19.167], [-5.677, 1.918, 19.227], [-1.469, 0.512, 19.311], [-1.469, 3.205, 19.173], [-3.364, 4.52, 20.044], [-3.358, 1.975, 20.152]]}, "structure_relaxed_in_r2scan": {"lattice_angstrom": [[0.0, 5.448, 0.0], [-6.291, 0.0, 0.0], [-1.387, -0.049, 35.73]], "species": ["Zn", "Zn", "Cu", "Cu", "Cu", "Zn", "Zn", "Zn", "Zn", "N", "N", "N", "N", "Ga", "Ga", "Ga", "Ga", "N", "N", "N", "N", "Al", "Al", "Al", "Al", "N", "N", "N", "N", "Ga", "Ga", "Ga", "Ga", "N", "N", "N", "N", "Al", "Al", "Al", "Al", "N", "N", "N", "N", "Ga", "Ga", "Ga", "Ga", "N", "N", "N", "N", "Al", "Al", "Al", "Al", "N", "N", "N", "N", "Ga", "Ga", "Ga", "Ga", "N", "N", "N", "N", "Al", "Al", "Al", "Al", "N", "N", "N", "N", "Ga", "Ga", "Ga", "Ga", "Zn", "Zn", "Cu", "Cu", "Zn", "Zn", "Cu", "Cu", "Zn", "Zn", "Cu", "Cu", "Zn", "Zn", "Cu", "Cu", "Zn", "Zn", "Cu", "Cu", "Zn", "Zn", "Cu", "Cu"], "cartesian_positions_angstrom": [[-3.907, 0.612, -14.512], [-3.625, 3.346, -14.378], [-5.944, 4.42, -14.406], [-6.004, 1.921, -14.314], [-1.569, 0.435, -13.82], [-1.549, 2.699, -12.636], [-3.212, 4.995, -12.358], [-4.959, 2.892, -12.375], [-5.996, 0.254, -12.353], [-1.573, 2.728, -10.6], [-3.153, 5.421, -10.473], [-4.742, 2.731, -10.466], [-6.261, 0.013, -10.452], [-3.139, 1.817, -9.922], [-1.554, 4.526, -9.888], [-0.031, 1.83, -9.839], [-4.716, 4.539, -9.79], [-3.143, 1.816, -7.921], [-1.568, 4.533, -7.903], [-0.01, 1.82, -7.877], [-4.717, 4.537, -7.848], [-0.006, 5.447, -7.314], [-3.135, 0.005, -7.328], [-4.715, 2.715, -7.318], [-1.582, 2.726, -7.319], [-3.142, 5.452, -5.426], [-4.717, 2.72, -5.42], [-0.002, 0.001, -5.418], [-1.577, 2.726, -5.421], [-4.716, 4.541, -4.768], [-6.293, 1.818, -4.762], [-1.574, 4.541, -4.761], [-3.145, 1.816, -4.759], [-4.718, 4.54, -2.798], [-6.291, 1.816, -2.798], [-1.573, 4.54, -2.798], [-3.145, 1.816, -2.798], [-3.145, 5.448, -2.226], [-4.718, 2.724, -2.226], [0.0, 0.0, -2.226], [-1.573, 2.724, -2.226], [-3.145, 5.448, -0.334], [-4.718, 2.724, -0.334], [0.0, 0.0, -0.334], [-1.573, 2.724, -0.334], [-4.718, 4.54, 0.334], [-6.291, 1.816, 0.334], [-1.573, 4.54, 0.334], [-3.145, 1.816, 0.334], [-4.718, 4.54, 2.3], [-6.291, 1.816, 2.3], [-1.573, 4.54, 2.3], [-3.145, 1.816, 2.3], [-3.145, 5.448, 2.872], [-4.718, 2.724, 2.872], [0.0, 0.0, 2.872], [-1.573, 2.724, 2.872], [-3.141, 5.449, 4.768], [-4.715, 2.726, 4.764], [0.009, 0.002, 4.766], [-1.566, 2.724, 4.77], [-4.712, 4.538, 5.434], [-6.282, 1.815, 5.433], [-1.563, 4.544, 5.428], [-3.144, 1.819, 5.428], [-3.141, 1.82, 7.388], [-1.554, 4.548, 7.388], [0.016, 1.813, 7.397], [-4.704, 4.533, 7.397], [0.023, -0.001, 7.98], [-4.708, 2.722, 7.991], [-1.562, 2.727, 7.948], [-3.132, 0.003, 7.957], [-1.567, 2.734, 9.822], [0.05, -0.006, 9.887], [-3.12, 0.018, 9.842], [-4.712, 2.722, 9.906], [-4.662, 4.544, 10.591], [-0.01, 1.826, 10.574], [-1.559, 4.543, 10.548], [-3.114, 1.824, 10.58], [-1.05, 0.529, 12.772], [-1.031, 3.249, 12.785], [-3.131, 4.583, 12.716], [-3.089, 1.895, 13.032], [-4.973, 3.302, 13.703], [-4.963, 0.487, 13.674], [-0.434, 4.631, 14.908], [-0.488, 1.87, 14.852], [-2.543, 3.296, 15.023], [-2.562, 0.467, 14.986], [-4.428, 4.627, 15.968], [-4.431, 1.884, 15.806], [-6.244, 0.554, 17.034], [-6.26, 3.22, 16.976], [-2.018, 4.633, 17.122], [-2.048, 1.846, 17.027], [-3.89, 0.56, 18.023], [-3.886, 3.2, 17.955], [-5.675, 4.571, 19.15], [-5.653, 1.934, 19.223], [-1.444, 0.524, 19.281], [-1.451, 3.18, 19.14], [-3.324, 4.527, 19.975], [-3.332, 1.955, 20.16]]}}], "notes_on_the_results": {"notes": ["the search could add or remove atoms at the chemical potentials given, as if from a reservoir, and the interface energy includes what that gained; had the two crystals been their only source, with pure elements left over or the alloy's proportions shifted, the same cells would give 1.66 J/m², or less if those elements reacted in turn"]}, "run_times": ["structure search with the learned potential PET-MAD, 5 runs (105 to 198 atoms): 487 to 1,042 s each on 16 vCPUs (AMD EPYC).", "r²SCAN relaxation in our DFT code, 4 runs (105 to 198 atoms): 205 to 549 s each on 16 vCPUs (AMD EPYC).", "r²SCAN single point in our DFT code (198 atoms): 2,641 s on 16 vCPUs (AMD EPYC).", "r²SCAN single point in our DFT code, 3 runs (105 to 187 atoms): 104 to 301 s each on 16 vCPUs (AMD EPYC)."]}